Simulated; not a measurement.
{"formula": "MgMn2Pd9", "space_group": "P4/mmm", "property": "magnetocrystalline anisotropy and orbital moments", "method": {"name": "r²SCAN with spin–orbit coupling, in the projected form, by second variation, summed by tetrahedra", "program": "dft", "known_error": "On 20 ferromagnetic metals in our tests, given their measured structures and orders, it had the measured easy direction for 16 and the anisotropy constant within a factor of two for 10, but another order can reverse its sign. r²SCAN has no unique form for spins that can tilt. On 60 random magnets with small cells, in the DFT code but with smearing, older PAW data and coarser k-meshes, the spin–orbit part in its multicollinear form, which we trust less, differed from the projected form's by a median of 21%, and had the other sign for 6. In the projected form, second variation came within 10% of self-consistent runs for 56 of the 58 of those that had both."}, "notes": ["The anisotropy is for 0 K, and includes the dipolar energy. We haven't tested the orbital moments against measurements.", "An element's sites are numbered as they come in the structure.", "The remaining notes are on the crystal's structure and ground state.", "r²SCAN can give a metal moments that are too large, or that the real one lacks, and can choose the wrong order."], "values": {"anisotropy_constant_MJ_per_m3": -0.36, "anisotropy_energy_meV_per_magnetic_atom": -0.2, "easy_plane_at_right_angles_to": "c", "direction_is_clear_of_the_k_point_error": true, "orbital_moments_μB": {"spins along c": {"Mn": 0.013, "Pd2": 0.021, "Pd3": 0.015, "Pd4": 0.01}, "spins along a": {"Mn": 0.013, "Pd2": 0.018, "Pd3": 0.019, "Pd4": 0.009}}}, "structure": {"cell": {"a": 3.908, "c": 11.756}, "sites": [["Mg", "1a", 0, 0, 0], ["Mn", "2g", 0, 0, 0.334], ["Pd", "1c", 0.5, 0.5, 0], ["Pd", "2e", 0, 0.5, 0.5], ["Pd", "2h", 0.5, 0.5, 0.3348], ["Pd", "4i", 0, 0.5, 0.1692]], "relaxed_in": "r²SCAN", "starting_structure": "a calculated one from the Alexandria database"}, "ground_state": {"method": "r²SCAN", "program": "dft", "energy_above_hull_meV_per_atom": 4, "magnetic_order": "antiferromagnetic"}, "notes_on_the_results": {"notes": ["In the calculated order, spins are parallel out to 7.82 Å, and opposed in all of the Mn–Mn pairs at 7.85 Å and in none at 8.74 Å. The real crystal's pattern can be another.", "Spin–orbit coupling is added to the collinear state by second variation. In r²SCAN the spin moments within atomic spheres are Mn ±4.18, Pd2 ±0.24, Pd3 ±0.22, Pd4 ±0.12 μB.", "The spins lie in the plane at right angles to c. Along c they cost 0.199 meV per magnetic atom more, so K = −0.355 MJ/m³, to within about 0.017 from the k-points and how they are summed.", "In meV per magnetic atom, the energy along a less that along c is made of −0.045 from spin–orbit coupling in second variation with smearing, −0.019 from removing the smearing and −0.135 from the dipolar fields between the atoms (without a sample's shape). Half the change in each element's spin–orbit energy is Mg +0.000, Mn −0.006, Pd −0.030. That splits what two elements cause together equally between them, and would add up to the first part if second order were exact.", "Orbital moments are means over a site's atoms, projected on orthogonalised (Löwdin) atomic orbitals, in second variation, and positive where parallel to the atom's spin.", "The dipolar part is summed over the spin density of the run without spin–orbit coupling. It leaves out each atom's field on itself, taking an atom to be all the points that lie nearest to it.", "In its projected form, r²SCAN sees the spin density only along the direction that is being tested, so a tilt of the spins away from that direction has no exchange field.", "The finest k-mesh has 784 points. The directions' energies are summed on it by tetrahedra, which have no smearing but converge more slowly with the k-mesh. The density, the spin and orbital moments and the elements' shares have a Gaussian smearing of 0.1 eV. The PAW data and the cutoff, of 528 eV, are the defaults of the DFT code."]}, "run_times": {"this_property": ["r²SCAN single point (24 atoms, 98 k-points, spin-polarised): 23 s on 8 vCPUs (Intel Xeon).", "NumPy and SciPy, dipolar sum over the spin density: 9 s on 8 vCPUs (Intel Xeon).", "r²SCAN single point with force-theorem magnetic anisotropy, continued from the converged state, 2 runs (24 atoms, 98 k-points, spin-polarised): 99 s and 4.6 min (784-point k-mesh for the non-self-consistent bands) on 8 vCPUs (Intel Xeon).", "Together these used 54 vCPU-minutes."]}}